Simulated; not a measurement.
{"formula": "Cs3KHg2Cl8", "space_group": "P-3m1", "property": "relaxed structure and formation energy", "method": {"name": "r²SCAN+rVV10", "program": "dft"}, "notes": ["A learned potential took the relaxation's first steps, and DFT finished it. No distortion of lower symmetry was looked for, except any that an order of spins or orbitals brings, so the crystal may be unstable against one.", "The values with spin–orbit coupling rest on a further run, with no atom moved. All the others leave it out.", "The hull is built from a list of measured and predicted phases of these elements, in the same method. Most of those were relaxed by a learned potential and then loosely by DFT, which in a few left the potential's cell as it was.", "A label such as Cs1 counts that element's sites, in the structure's order.", "The formation energy is relative to bcc Cs, bcc K, solid Hg and Cl₂ molecules.", "Our list of phases has no other structure of this formula, so none was compared.", "The gap of a halide in r²SCAN+rVV10 is typically 25 to 35% too narrow, by our tests."], "values": {"formation_energy_eV_per_atom": -1.68, "energy_above_hull_meV_per_atom": 57, "cohesive_energy_eV_per_atom": 2.77, "band_gap_eV": 3.57, "gap_is_direct": true, "least_direct_gap_eV": 3.57, "density_g_per_cm3": 3.82, "volume_Å3_per_atom": 34.85, "magnetic_order": "none", "formation_energy_with_spin_orbit_eV_per_atom": -1.679, "band_gap_with_spin_orbit_eV": 3.52, "least_direct_gap_with_spin_orbit_eV": 3.52, "dimensions_of_bonding": 3, "is_polar": false, "nearest_neighbours_Å": {"Hg–Cl": 2.39, "K–Cl": 2.92, "Cs–Cl": 3.28}, "neighbours": {"Cs1": "12 Cl (6 at 3.72 and 6 at 4.40 Å) [CsCl₁₂ icosahedron]", "Cs2": "10 Cl (1 at 3.28, 3 at 3.67 and 6 at 3.88 Å)", "K": "6 Cl at 2.92 Å [KCl₆ octahedron, angles 80 to 100°]", "Hg": "4 Cl (1 at 2.39 and 3 at 2.53 Å) [HgCl₄ tetrahedron, angles 96 to 121°]", "Cl1": "1 Hg at 2.39 Å and 4 Cs (1 at 3.28 and 3 at 4.40 Å)", "Cl2": "1 Hg at 2.53 Å, 1 K at 2.92 Å and 4 Cs (1 at 3.67, 1 at 3.72 and 2 at 3.88 Å)"}, "lowest_mixture_of_other_formulas": [{"formula": "Cs3Hg2Cl7", "space_group": "I4/mmm", "share_of_atoms": 0.857, "formation_energy_eV_per_atom": -1.645, "structure_is_from": "Alexandria"}, {"formula": "KCl", "space_group": "Fm-3m", "share_of_atoms": 0.143, "formation_energy_eV_per_atom": -2.288, "structure_is_from": "the Materials Project"}], "energy_above_that_mixture_meV_per_atom": 57}, "structure": {"cell": {"a": 7.531, "c": 9.934}, "sites": [["Cs", "1a", 0, 0, 0], ["Cs", "2d", "1/3", "2/3", 0.3981], ["K", "1b", 0, 0, 0.5], ["Hg", "2d", "1/3", "2/3", 0.8276], ["Cl", "2d", "1/3", "2/3", 0.0679], ["Cl", "6i", 0.167, 0.833, 0.6961]], "relaxed_in": "r²SCAN+rVV10", "before_relaxation": {"source": "a calculated one from the Alexandria database", "space_group": "P-3m1", "cell": {"a": 7.947, "c": 10.028}, "sites": [["Cs", "1a", 0, 0, 0], ["Cs", "2d", "1/3", "2/3", 0.3894], ["K", "1b", 0, 0, 0.5], ["Hg", "2d", "1/3", "2/3", 0.8151], ["Cl", "2d", "1/3", "2/3", 0.0568], ["Cl", "6i", 0.1696, 0.8304, 0.6914]]}}, "notes_on_the_results": {"notes": ["No moments survive from a start with parallel spins.", "The band gap is direct, at Γ."], "on_the_method": {"known_error": "On compounds with a large volume per atom in our tests, it missed measured formation enthalpies by 0.06 eV per atom and volumes by 1.7% on average. Its competing phases and elements may have used any of our builds. Put on one zero, their energies agreed within 0.13 meV per atom in nine of ten, but about one magnetic run in fifty ended in another state."}}, "run_times": {"relaxation_and_ground_state": ["The learned potential PET-MAD, first guess at the structure, which DFT may not use (14 atoms): 13 s on 4 vCPUs (AMD EPYC).", "r²SCAN+rVV10 single point, 3 runs (14 atoms): from 11 s (18 k-points) to 20 s (18 k-points, spin-polarised) on 4 vCPUs (Intel Xeon), summing to 48 s.", "r²SCAN+rVV10 relaxation (14 atoms, 18 k-points, 8 steps): 29 s on 4 vCPUs (Intel Xeon).", "r²SCAN+rVV10 single point with band energies (14 atoms, 18 k-points, bands at 24 k-points): 14 s on 16 vCPUs (Intel Xeon).", "r²SCAN+rVV10 single point with band energies (14 atoms, 18 k-points, bands at 3 k-points): 10 s on 4 vCPUs (Intel Xeon).", "r²SCAN+rVV10+SOC single point with band energies (14 atoms, 18 k-points, bands at 9 k-points): 7 s on 16 vCPUs (AMD EPYC).", "Together these used 12 vCPU-minutes."]}}